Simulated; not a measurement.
{"material": "amorphous Si₀.₇Sc₀.₃O₁.₈₅ on Si", "family": "amorphous insulators on silicon, germanium and other cubic channels", "design": {"channel": "Si", "host": "Si", "guest": "Sc", "share": 0.3, "nitrogen": 0}, "what": "one periodic stack of amorphous Si₀.₇Sc₀.₃O₁.₈₅ and Si(001), with two interfaces", "formula": "Sc14O101Si120", "method": "A stack is periodic, with two abrupt interfaces on Si(001), and has no native oxide, interlayer, hydrogen or fixed charge. The insulator has just enough extra anions to take the electrons of the faces' cut bonds. The insulator was melted and quenched between the faces by the learned potential PET-MAD, with every mass set to 25 u, under restraints that keep the channel whole, its back bonds free of anions, the anions apart and the film unpolarised. Then r²SCAN relaxed it for up to about eight steps at one k-point, with the channel's inner planes held, and lined up the two sides by the potentials at their atoms. The insulator's edges are medians over 6 cells of the glass alone, which PET-MAD quenched and r²SCAN relaxed. They are from PBE0 with 1/ε∞ of exact exchange, in one snapshot of PET-MAD's zero-point and 300 K vibrations. The channel's edges are HSE06's at r²SCAN's lattice, with the valence edge raised as spin–orbit coupling raises r²SCAN's. The code is our DFT code, but for the channel's lattice and spin–orbit shift and the glass's ε∞, which are VASP's.", "check_against_measurements": {"summary": "This method failed its check, against internal photoemission from one group on 12 channels and photoemission from seven groups on silicon. Between channels, a change in the insulator's conduction edge over the channel's valence edge was 0.68 eV off (root mean square), where 0.5 was allowed and predicting no change gives 0.70. A change of insulator was 0.69 eV off for electrons, against 0.64, and 0.87 for holes, against 0.92. Without silica, both were about twice as far off as predicting no change. Against internal photoemission, the conduction edges of insulators other than silica lay 0.5 eV too low on silicon, on average, and 0.5 eV too high on germanium. Barriers for holes were 0.7 eV too high on average, and Al₂O₃'s and HfO₂'s on silicon 0.9 to 2.3 eV too high. Nine of the alloy channels weren't compared, SiGe among them. The channel's gap, which the barrier for electrons subtracts, is unchecked, as are the density, the permittivity and the bonds.", "properties": {}}, "caveats": ["The potential feels no long-range field, and it sets where the ions near the interface end up, and so the interface's dipole. Melting eight pairs again in r²SCAN moved their mean barriers by up to 0.7 eV, and the standard errors leave that out.", "A stack has a gap if r²SCAN gives it over 0.3 eV at its one k-point. The others are averaged in, and the mean is unsound if they are the majority.", "By our own rule, a cell is partly crystallised if its cations' strongest Bragg peak is over half a perfect crystal's. Glassy ones have 0.15 to 0.4 of it, and some lie between.", "The hybrid's gaps of these glasses can miss those of real films by about 2 eV either way. Silica's is 9.9 eV against a measured 8.9 (Afanas'ev and Stesmans, 2000)."], "against_photoemission": "This very pair wasn't compared. In the check's SiO₂ on Si, the insulator's conduction edge over the channel's valence edge is 0.11 eV below the median of 3 series of measurements (whose values span 0.2 eV), and the barrier for holes is 1.13 eV above the median of 5 series of measurements (whose values span 0.5 eV). This design may miss by another amount.", "this_stack": {"electron_barrier_ev": 3.425, "hole_barrier_ev": 3.714, "r2scan_gap_at_one_k_point_ev": 0.214}, "mean_of_all_stacks": {"electron_barrier_ev": 2.413, "hole_barrier_ev": 4.725, "percent_with_a_gap": 80.0}, "partly_crystallised": false, "strongest_bragg_peak_of_the_cations": 0.218, "mean_atom_of_the_channel_faces": {"bonds_to_insulator_anions": 1.938, "bonds_to_insulator_cations": 0.0, "bonds_along_the_face": 0.125, "share_with_under_four_bonds": 0.0}, "largest_force_left_ev_angstrom": 0.037, "quench_ps": 14.1, "structure_from_learned_potential": {"lattice_angstrom": [[10.88, 0.0, 0.0], [0.0, 10.88, 0.0], [0.0, 0.0, 33.504]], "sites_fractional": [["Si", 0.9928, 0.958, 0.4086], ["Si", 0.2536, 0.2718, 0.4046], ["Si", 0.9835, 0.4814, 0.4025], ["Si", 0.2944, 0.7678, 0.4088], ["Si", 0.4929, 0.0004, 0.4023], ["Si", 0.7827, 0.2696, 0.4073], ["Si", 0.4843, 0.4473, 0.4091], ["Si", 0.7607, 0.7829, 0.409], ["Si", 0.1247, 0.38, 0.3619], ["Si", 0.3672, 0.1311, 0.3655], ["Si", 0.1322, 0.8569, 0.3677], ["Si", 0.3905, 0.6142, 0.3701], ["Si", 0.6294, 0.3607, 0.3658], ["Si", 0.8898, 0.1185, 0.3697], ["Si", 0.6356, 0.8888, 0.3631], ["Si", 0.8656, 0.6293, 0.3689], ["Si", 0.0014, 0.2471, 0.3248], ["Si", 0.2467, 0.9963, 0.3262], ["Si", 0.9981, 0.7435, 0.326], ["Si", 0.2559, 0.5065, 0.3255], ["Si", 0.4993, 0.2463, 0.3243], ["Si", 0.7602, 0.0101, 0.3244], ["Si", 0.5056, 0.7502, 0.3265], ["Si", 0.7465, 0.5003, 0.3263], ["Si", 0.125, 0.125, 0.2841], ["Si", 0.375, 0.375, 0.2841], ["Si", 0.125, 0.625, 0.2841], ["Si", 0.375, 0.875, 0.2841], ["Si", 0.625, 0.125, 0.2841], ["Si", 0.875, 0.375, 0.2841], ["Si", 0.625, 0.625, 0.2841], ["Si", 0.875, 0.875, 0.2841], ["Si", 0.0, 0.0, 0.2435], ["Si", 0.25, 0.25, 0.2435], ["Si", 0.0, 0.5, 0.2435], ["Si", 0.25, 0.75, 0.2435], ["Si", 0.5, 0.0, 0.2435], ["Si", 0.75, 0.25, 0.2435], ["Si", 0.5, 0.5, 0.2435], ["Si", 0.75, 0.75, 0.2435], ["Si", 0.125, 0.375, 0.203], ["Si", 0.375, 0.125, 0.203], ["Si", 0.125, 0.875, 0.203], ["Si", 0.375, 0.625, 0.203], ["Si", 0.625, 0.375, 0.203], ["Si", 0.875, 0.125, 0.203], ["Si", 0.625, 0.875, 0.203], ["Si", 0.875, 0.625, 0.203], ["Si", 0.0, 0.25, 0.1624], ["Si", 0.25, 0.0, 0.1624], ["Si", 0.0, 0.75, 0.1624], ["Si", 0.25, 0.5, 0.1624], ["Si", 0.5, 0.25, 0.1624], ["Si", 0.75, 0.0, 0.1624], ["Si", 0.5, 0.75, 0.1624], ["Si", 0.75, 0.5, 0.1624], ["Si", 0.125, 0.125, 0.1218], ["Si", 0.375, 0.375, 0.1218], ["Si", 0.125, 0.625, 0.1218], ["Si", 0.375, 0.875, 0.1218], ["Si", 0.625, 0.125, 0.1218], ["Si", 0.875, 0.375, 0.1218], ["Si", 0.625, 0.625, 0.1218], ["Si", 0.875, 0.875, 0.1218], ["Si", 0.9996, 0.0061, 0.0796], ["Si", 0.2504, 0.2458, 0.0816], ["Si", 0.9981, 0.5065, 0.0842], ["Si", 0.247, 0.7512, 0.0815], ["Si", 0.5001, 0.0041, 0.0806], ["Si", 0.753, 0.2473, 0.0794], ["Si", 0.4993, 0.5046, 0.0803], ["Si", 0.7382, 0.7619, 0.0817], ["Si", 0.125, 0.3816, 0.0465], ["Si", 0.3706, 0.119, 0.0386], ["Si", 0.1291, 0.88, 0.0406], ["Si", 0.376, 0.6371, 0.0394], ["Si", 0.627, 0.3779, 0.0405], ["Si", 0.8776, 0.1269, 0.0357], ["Si", 0.6283, 0.8949, 0.0363], ["Si", 0.8767, 0.6416, 0.0475], ["Si", 0.9877, 0.2914, 0.0013], ["Si", 0.2881, 0.9536, 0.9979], ["Si", 0.9781, 0.778, 0.0035], ["Si", 0.2679, 0.4812, 0.0056], ["Si", 0.4762, 0.2702, 0.0027], ["Si", 0.7689, 0.9736, 0.9797], ["Si", 0.4551, 0.8074, 0.0024], ["Si", 0.78, 0.4971, 0.0085], ["O", 0.6337, 0.4231, 0.7391], ["O", 0.2109, 0.5394, 0.7585], ["O", 0.4071, 0.1251, 0.7133], ["Si", 0.6643, 0.9272, 0.686], ["O", 0.1583, 0.1242, 0.5121], ["Sc", 0.0934, 0.1581, 0.6441], ["O", 0.4922, 0.6654, 0.5778], ["Si", 0.948, 0.6693, 0.6721], ["O", 0.6988, 0.3344, 0.6687], ["O", 0.8971, 0.5084, 0.4965], ["Si", 0.9386, 0.9533, 0.6642], ["O", 0.56, 0.4568, 0.4507], ["Si", 0.9615, 0.2877, 0.7259], ["O", 0.8778, 0.8706, 0.4237], ["O", 0.9609, 0.3586, 0.8203], ["O", 0.675, 0.4546, 0.5202], ["O", 0.2441, 0.9731, 0.8569], ["Sc", 0.5486, 0.0841, 0.5109], ["O", 0.3748, 0.3786, 0.0016], ["O", 0.2723, 0.4266, 0.8301], ["O", 0.3127, 0.0772, 0.7862], ["O", 0.2137, 0.4976, 0.9614], ["O", 0.8927, 0.8916, 0.9869], ["O", 0.6367, 0.6796, 0.9114], ["Si", 0.7756, 0.1507, 0.906], ["Si", 0.5885, 0.8143, 0.924], ["Sc", 0.6603, 0.8423, 0.782], ["Sc", 0.8174, 0.0167, 0.5712], ["Si", 0.1963, 0.5052, 0.5556], ["Sc", 0.8229, 0.6902, 0.855], ["O", 0.1431, 0.7317, 0.9038], ["O", 0.5166, 0.0336, 0.574], ["Si", 0.5652, 0.1, 0.6145], ["Si", 0.3958, 0.2227, 0.6758], ["O", 0.0459, 0.2125, 0.7601], ["O", 0.7269, 0.868, 0.5778], ["O", 0.8831, 0.378, 0.4166], ["Si", 0.8167, 0.1854, 0.4903], ["Sc", 0.2722, 0.8476, 0.8973], ["O", 0.0674, 0.0079, 0.6799], ["O", 0.528, 0.0152, 0.4499], ["O", 0.7709, 0.0343, 0.8761], ["O", 0.6162, 0.7062, 0.8281], ["O", 0.9747, 0.548, 0.7646], ["O", 0.8548, 0.4748, 0.5729], ["O", 0.7803, 0.1009, 0.9522], ["Si", 0.3117, 0.3378, 0.8665], ["O", 0.4549, 0.5168, 0.5136], ["O", 0.6666, 0.3322, 0.8087], ["O", 0.0542, 0.6927, 0.4996], ["Si", 0.1219, 0.0375, 0.5517], ["Si", 0.1227, 0.4145, 0.9329], ["O", 0.5113, 0.8814, 0.5155], ["Sc", 0.6113, 0.5475, 0.7889], ["Si", 0.8174, 0.4327, 0.5286], ["Sc", 0.558, 0.8404, 0.572], ["O", 0.4712, 0.7882, 0.9534], ["O", 0.1239, 0.1677, 0.8296], ["O", 0.9777, 0.0059, 0.5466], ["O", 0.5226, 0.2677, 0.5048], ["Sc", 0.5071, 0.8211, 0.4629], ["O", 0.8748, 0.3881, 0.9965], ["Si", 0.0239, 0.6662, 0.9207], ["Si", 0.94, 0.5125, 0.809], ["O", 0.8912, 0.1191, 0.8147], ["Sc", 0.243, 0.1769, 0.7396], ["O", 0.8195, 0.864, 0.8215], ["O", 0.4411, 0.3725, 0.8888], ["O", 0.6961, 0.1606, 0.6016], ["O", 0.8273, 0.6528, 0.6999], ["O", 0.4588, 0.3555, 0.6864], ["Si", 0.6917, 0.3004, 0.7622], ["Si", 0.963, 0.4626, 0.6059], ["O", 0.3265, 0.4537, 0.5738], ["O", 0.9551, 0.8065, 0.6537], ["O", 0.0246, 0.5139, 0.9175], ["O", 0.1326, 0.4647, 0.5139], ["O", 0.4391, 0.523, 0.7856], ["O", 0.7362, 0.0804, 0.5131], ["Si", 0.2569, 0.0941, 0.8316], ["O", 0.2678, 0.6406, 0.5452], ["Si", 0.0359, 0.552, 0.488], ["Sc", 0.5079, 0.0608, 0.7642], ["O", 0.3818, 0.7402, 0.8633], ["O", 0.6864, 0.8904, 0.9494], ["Si", 0.6904, 0.5508, 0.9271], ["O", 0.7555, 0.5808, 0.9693], ["Si", 0.6793, 0.6659, 0.6993], ["O", 0.9388, 0.2081, 0.6874], ["O", 0.8773, 0.2463, 0.8919], ["O", 0.9047, 0.0491, 0.6272], ["Si", 0.0937, 0.1248, 0.4695], ["Si", 0.5419, 0.3198, 0.9192], ["Sc", 0.2043, 0.7805, 0.509], ["O", 0.1738, 0.2159, 0.4413], ["O", 0.4907, 0.8825, 0.8033], ["O", 0.0624, 0.5299, 0.4409], ["O", 0.8106, 0.9588, 0.6917], ["O", 0.7663, 0.5046, 0.8893], ["O", 0.557, 0.8808, 0.8822], ["O", 0.2443, 0.2281, 0.6751], ["O", 0.0691, 0.6392, 0.6996], ["O", 0.2674, 0.9527, 0.951], ["O", 0.7338, 0.228, 0.4517], ["Si", 0.5953, 0.4123, 0.6908], ["Si", 0.0032, 0.2136, 0.808], ["O", 0.0853, 0.9907, 0.4468], ["O", 0.9325, 0.5627, 0.6394], ["Si", 0.0855, 0.5338, 0.7332], ["O", 0.791, 0.5282, 0.8134], ["O", 0.4036, 0.8755, 0.4079], ["O", 0.0532, 0.3996, 0.7137], ["O", 0.6001, 0.9357, 0.7297], ["Sc", 0.8172, 0.2319, 0.6418], ["O", 0.6215, 0.1868, 0.7448], ["O", 0.6476, 0.6827, 0.7468], ["O", 0.3411, 0.1977, 0.8538], ["O", 0.8444, 0.2871, 0.5243], ["O", 0.2058, 0.916, 0.5445], ["O", 0.0636, 0.3013, 0.9594], ["O", 0.6014, 0.5563, 0.679], ["O", 0.6716, 0.0279, 0.8014], ["O", 0.0961, 0.5057, 0.5897], ["O", 0.6457, 0.785, 0.6727], ["O", 0.2029, 0.3478, 0.8992], ["Si", 0.3101, 0.4542, 0.7833], ["O", 0.6512, 0.2422, 0.8968], ["O", 0.6653, 0.7508, 0.4445], ["O", 0.9673, 0.3207, 0.6201], ["O", 0.5977, 0.0024, 0.6505], ["O", 0.5006, 0.2319, 0.9562], ["O", 0.1528, 0.1086, 0.5925], ["Si", 0.7918, 0.0118, 0.8285], ["Sc", 0.7835, 0.3586, 0.8553], ["Si", 0.4069, 0.5718, 0.5555], ["O", 0.5948, 0.4435, 0.9401], ["O", 0.3631, 0.3632, 0.4206], ["O", 0.3085, 0.7507, 0.4579], ["O", 0.3058, 0.323, 0.761], ["O", 0.8956, 0.724, 0.906], ["O", 0.4576, 0.1835, 0.6337], ["Si", 0.4996, 0.7989, 0.8436], ["O", 0.985, 0.6089, 0.841], ["Si", 0.5507, 0.4118, 0.4974], ["O", 0.8381, 0.3125, 0.7512], ["O", 0.9494, 0.16, 0.4705], ["O", 0.0302, 0.6888, 0.9699]]}, "structure_after_r2scan": {"lattice_angstrom": [[10.88, 0.0, 0.0], [0.0, 10.88, 0.0], [0.0, 0.0, 33.504]], "sites_fractional": [["Si", 0.9879, 0.9575, 0.4068], ["Si", 0.2473, 0.2714, 0.4031], ["Si", 0.9773, 0.4792, 0.401], ["Si", 0.2881, 0.7661, 0.4065], ["Si", 0.4874, 0.9976, 0.401], ["Si", 0.777, 0.2665, 0.4048], ["Si", 0.4791, 0.4457, 0.4076], ["Si", 0.7562, 0.7834, 0.4069], ["Si", 0.1207, 0.381, 0.3608], ["Si", 0.3628, 0.1304, 0.3652], ["Si", 0.1278, 0.8569, 0.3663], ["Si", 0.3875, 0.6131, 0.3694], ["Si", 0.6247, 0.3607, 0.3646], ["Si", 0.8873, 0.1177, 0.3685], ["Si", 0.6319, 0.8896, 0.3618], ["Si", 0.862, 0.6293, 0.3683], ["Si", 0.9997, 0.246, 0.3241], ["Si", 0.2451, 0.995, 0.3255], ["Si", 0.9954, 0.7418, 0.3253], ["Si", 0.2547, 0.5049, 0.3246], ["Si", 0.4962, 0.2444, 0.3238], ["Si", 0.7589, 0.009, 0.3234], ["Si", 0.5036, 0.7492, 0.326], ["Si", 0.7454, 0.4993, 0.3257], ["Si", 0.125, 0.125, 0.2841], ["Si", 0.375, 0.375, 0.2841], ["Si", 0.125, 0.625, 0.2841], ["Si", 0.375, 0.875, 0.2841], ["Si", 0.625, 0.125, 0.2841], ["Si", 0.875, 0.375, 0.2841], ["Si", 0.625, 0.625, 0.2841], ["Si", 0.875, 0.875, 0.2841], ["Si", 0.0, 0.0, 0.2435], ["Si", 0.25, 0.25, 0.2435], ["Si", 0.0, 0.5, 0.2435], ["Si", 0.25, 0.75, 0.2435], ["Si", 0.5, 0.0, 0.2435], ["Si", 0.75, 0.25, 0.2435], ["Si", 0.5, 0.5, 0.2435], ["Si", 0.75, 0.75, 0.2435], ["Si", 0.125, 0.375, 0.203], ["Si", 0.375, 0.125, 0.203], ["Si", 0.125, 0.875, 0.203], ["Si", 0.375, 0.625, 0.203], ["Si", 0.625, 0.375, 0.203], ["Si", 0.875, 0.125, 0.203], ["Si", 0.625, 0.875, 0.203], ["Si", 0.875, 0.625, 0.203], ["Si", 0.0, 0.25, 0.1624], ["Si", 0.25, 0.0, 0.1624], ["Si", 0.0, 0.75, 0.1624], ["Si", 0.25, 0.5, 0.1624], ["Si", 0.5, 0.25, 0.1624], ["Si", 0.75, 0.0, 0.1624], ["Si", 0.5, 0.75, 0.1624], ["Si", 0.75, 0.5, 0.1624], ["Si", 0.125, 0.125, 0.1218], ["Si", 0.375, 0.375, 0.1218], ["Si", 0.125, 0.625, 0.1218], ["Si", 0.375, 0.875, 0.1218], ["Si", 0.625, 0.125, 0.1218], ["Si", 0.875, 0.375, 0.1218], ["Si", 0.625, 0.625, 0.1218], ["Si", 0.875, 0.875, 0.1218], ["Si", 0.0047, 0.999, 0.0799], ["Si", 0.2489, 0.245, 0.0812], ["Si", 0.9955, 0.5075, 0.0839], ["Si", 0.2464, 0.7495, 0.0812], ["Si", 0.4992, 0.0048, 0.0796], ["Si", 0.7486, 0.2502, 0.0798], ["Si", 0.4992, 0.5021, 0.0799], ["Si", 0.7378, 0.761, 0.0809], ["Si", 0.1218, 0.3813, 0.0465], ["Si", 0.3629, 0.1131, 0.0377], ["Si", 0.1267, 0.8738, 0.0389], ["Si", 0.3724, 0.6317, 0.039], ["Si", 0.6216, 0.3731, 0.0389], ["Si", 0.8999, 0.1461, 0.0422], ["Si", 0.6221, 0.889, 0.0348], ["Si", 0.8703, 0.6363, 0.046], ["Si", 0.9845, 0.2974, 0.9995], ["Si", 0.2826, 0.9479, 0.9963], ["Si", 0.9703, 0.7739, 0.0033], ["Si", 0.2654, 0.477, 0.0039], ["Si", 0.4687, 0.2629, 0.0023], ["Si", 0.7476, 0.9442, 0.9761], ["Si", 0.4466, 0.8018, 0.002], ["Si", 0.7718, 0.4929, 0.0068], ["O", 0.6244, 0.4053, 0.7385], ["O", 0.2002, 0.5221, 0.7561], ["O", 0.3948, 0.106, 0.7122], ["Si", 0.6562, 0.9105, 0.6849], ["O", 0.15, 0.123, 0.5105], ["Sc", 0.0835, 0.1437, 0.6425], ["O", 0.4792, 0.6539, 0.5741], ["Si", 0.9356, 0.6529, 0.6714], ["O", 0.6872, 0.3143, 0.6678], ["O", 0.8806, 0.5041, 0.494], ["Si", 0.9292, 0.9361, 0.6621], ["O", 0.5542, 0.4508, 0.4494], ["Si", 0.9483, 0.2684, 0.725], ["O", 0.8724, 0.8716, 0.4219], ["O", 0.9475, 0.3399, 0.8191], ["O", 0.6597, 0.4509, 0.5198], ["O", 0.2368, 0.9592, 0.8561], ["Sc", 0.5403, 0.0744, 0.5097], ["O", 0.372, 0.3752, 0.9979], ["O", 0.2641, 0.4124, 0.8279], ["O", 0.2992, 0.0613, 0.7852], ["O", 0.2093, 0.4939, 0.9596], ["O", 0.8822, 0.8894, 0.9879], ["O", 0.6084, 0.6534, 0.9083], ["Si", 0.7602, 0.1312, 0.9068], ["Si", 0.5717, 0.791, 0.921], ["Sc", 0.6486, 0.8258, 0.7811], ["Sc", 0.8084, 0.0045, 0.5682], ["Si", 0.18, 0.4971, 0.5551], ["Sc", 0.8106, 0.6716, 0.8537], ["O", 0.1256, 0.7246, 0.9008], ["O", 0.5077, 0.0196, 0.5727], ["Si", 0.557, 0.0848, 0.6134], ["Si", 0.3858, 0.2052, 0.6751], ["O", 0.0317, 0.192, 0.759], ["O", 0.7181, 0.8556, 0.5726], ["O", 0.8767, 0.3752, 0.4142], ["Si", 0.8067, 0.1798, 0.4879], ["Sc", 0.261, 0.8339, 0.8965], ["O", 0.0585, 0.9915, 0.677], ["O", 0.5218, 0.0093, 0.4488], ["O", 0.7572, 0.0161, 0.8763], ["O", 0.6006, 0.6891, 0.8263], ["O", 0.9638, 0.5307, 0.764], ["O", 0.8444, 0.4686, 0.5708], ["O", 0.76, 0.0786, 0.9531], ["Si", 0.3018, 0.326, 0.8649], ["O", 0.436, 0.5019, 0.5112], ["O", 0.6568, 0.3131, 0.8086], ["O", 0.0428, 0.6858, 0.498], ["Si", 0.1129, 0.0321, 0.5489], ["Si", 0.118, 0.4102, 0.9316], ["O", 0.503, 0.8739, 0.5133], ["Sc", 0.5995, 0.5317, 0.7877], ["Si", 0.8029, 0.4282, 0.5268], ["Sc", 0.5492, 0.8277, 0.5692], ["O", 0.4595, 0.7775, 0.9529], ["O", 0.1096, 0.1487, 0.8287], ["O", 0.969, 0.0018, 0.543], ["O", 0.5151, 0.2582, 0.5026], ["Sc", 0.5012, 0.8144, 0.4606], ["O", 0.8688, 0.3873, 0.9918], ["Si", 0.0099, 0.6583, 0.9197], ["Si", 0.9275, 0.4944, 0.8081], ["O", 0.876, 0.1019, 0.8143], ["Sc", 0.2291, 0.157, 0.7383], ["O", 0.8061, 0.8472, 0.8207], ["O", 0.4314, 0.3565, 0.8878], ["O", 0.6866, 0.1462, 0.5994], ["O", 0.8166, 0.6404, 0.7], ["O", 0.449, 0.338, 0.6857], ["Si", 0.679, 0.282, 0.7621], ["Si", 0.9484, 0.4506, 0.6047], ["O", 0.3106, 0.4444, 0.5725], ["O", 0.9453, 0.7888, 0.6519], ["O", 0.0148, 0.506, 0.9177], ["O", 0.113, 0.4557, 0.5142], ["O", 0.4289, 0.5038, 0.7815], ["O", 0.7277, 0.0729, 0.5105], ["Si", 0.2447, 0.08, 0.8307], ["O", 0.253, 0.6307, 0.543], ["Si", 0.0214, 0.5448, 0.4872], ["Sc", 0.4942, 0.042, 0.7634], ["O", 0.363, 0.722, 0.8603], ["O", 0.6831, 0.8564, 0.9438], ["Si", 0.6761, 0.5337, 0.9258], ["O", 0.7382, 0.5742, 0.9676], ["Si", 0.6683, 0.6498, 0.6984], ["O", 0.929, 0.1908, 0.6858], ["O", 0.8622, 0.2277, 0.8934], ["O", 0.8942, 0.0316, 0.6249], ["Si", 0.0857, 0.1247, 0.4678], ["Si", 0.5296, 0.3009, 0.9187], ["Sc", 0.1935, 0.7728, 0.5066], ["O", 0.1655, 0.2166, 0.4396], ["O", 0.4761, 0.8639, 0.8007], ["O", 0.054, 0.5222, 0.4404], ["O", 0.8026, 0.9417, 0.6898], ["O", 0.7555, 0.4888, 0.8884], ["O", 0.5384, 0.8613, 0.8801], ["O", 0.2344, 0.211, 0.6737], ["O", 0.0572, 0.6203, 0.6982], ["O", 0.2575, 0.9425, 0.9494], ["O", 0.7262, 0.2221, 0.4487], ["Si", 0.5859, 0.3942, 0.6903], ["Si", 0.9892, 0.1948, 0.807], ["O", 0.0798, 0.9907, 0.4448], ["O", 0.9137, 0.5453, 0.6394], ["Si", 0.073, 0.5157, 0.7321], ["O", 0.7788, 0.5111, 0.812], ["O", 0.3987, 0.8723, 0.4055], ["O", 0.039, 0.3814, 0.713], ["O", 0.5932, 0.9208, 0.7286], ["Sc", 0.8066, 0.2141, 0.6406], ["O", 0.6064, 0.17, 0.7447], ["O", 0.6344, 0.6665, 0.7457], ["O", 0.3277, 0.1855, 0.852], ["O", 0.8286, 0.2827, 0.5218], ["O", 0.1969, 0.9112, 0.5409], ["O", 0.0626, 0.2951, 0.9585], ["O", 0.5942, 0.5379, 0.6778], ["O", 0.6564, 0.0106, 0.8017], ["O", 0.0821, 0.499, 0.59], ["O", 0.6351, 0.7685, 0.6714], ["O", 0.1927, 0.342, 0.8971], ["Si", 0.2991, 0.4364, 0.7807], ["O", 0.6364, 0.221, 0.8959], ["O", 0.6604, 0.7488, 0.4421], ["O", 0.9525, 0.3072, 0.6175], ["O", 0.5927, 0.9871, 0.6489], ["O", 0.4885, 0.2152, 0.9561], ["O", 0.1431, 0.0994, 0.5904], ["Si", 0.7771, 0.9941, 0.8286], ["Sc", 0.7721, 0.3394, 0.8556], ["Si", 0.3915, 0.5599, 0.553], ["O", 0.5875, 0.4221, 0.9394], ["O", 0.3566, 0.3633, 0.4188], ["O", 0.2986, 0.7484, 0.4556], ["O", 0.2907, 0.3049, 0.7589], ["O", 0.8787, 0.7093, 0.9047], ["O", 0.4487, 0.1662, 0.633], ["Si", 0.4816, 0.78, 0.8411], ["O", 0.9725, 0.5902, 0.8404], ["Si", 0.5391, 0.4034, 0.4958], ["O", 0.8246, 0.2916, 0.7499], ["O", 0.9411, 0.1582, 0.4687], ["O", 0.0185, 0.6879, 0.9681]]}, "definitions": "The barrier for holes is the channel's valence edge less the insulator's, and that for electrons is the insulator's conduction edge less the channel's. By our own rule, the glass's valence edge passes over one filled level for every 20 anions, which in oxides usually puts it 0.2 to 0.7 eV under the highest, and with nitrogen can put it further. Its conduction edge passes over up to as many empty levels that are spread over fewer than ten atoms.", "run_times": ["r²SCAN and HSE06 on the channel's crystal in our DFT code (8 atoms): 26 s on 16 vCPUs (Intel Xeon).", "melt, quench and vibrations of the glass with PET-MAD, 6 runs (114 atoms): 978 to 2,525 s each on 4 vCPUs (AMD EPYC, Intel Xeon).", "r²SCAN relaxation of the glass in our DFT code, 6 runs (114 atoms): 125 to 663 s each on 16 vCPUs (AMD EPYC, Intel Xeon).", "levels of the glass in our DFT code, once with HSE06 and twice with dielectric-dependent PBE0, 6 runs (114 atoms): 268 to 544 s each on 16 vCPUs (AMD EPYC, Intel Xeon).", "melt and quench of the insulator on the channel with PET-MAD, 10 runs (235 atoms): 844 to 1,925 s each on 16 vCPUs (AMD EPYC, Intel Xeon).", "r²SCAN relaxation of the stack in our DFT code, 10 runs (235 atoms): 101 to 236 s each on 16 vCPUs (AMD EPYC, Intel Xeon)."]}